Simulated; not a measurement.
{"formula": "LaCuP", "space_group": "P-6m2", "property": "plasma frequency and Fermi velocity", "method": {"name": "r²SCAN", "program": "The DFT code and BoltzTraP2 26.3.1", "known_error": "In our tests on 28 metals, its plasma frequencies missed the measured ones by 13% in the median and were mostly too high, most of all in the magnets Fe and FeSn, at 1.7 and 2.6 times the measured."}, "notes": ["BoltzTraP2 interpolated the bands from 240 irreducible k-points. The sums over the Fermi surface are at 300 K, without spin–orbit coupling. The plasma frequency is Drude's, unscreened. All electrons are taken to have one mean free path λ, which isn't calculated. Correlations that make electrons heavier are left out.", "These are the figures of the magnetic order that is given, and can change much with that order."], "caution": "The crystal's structure or ground state is in some doubt; see the notes after the results.", "values": {"plasma_frequency_eV": 3.25, "rms_fermi_velocity_1e5_m_per_s": 3.4, "resistivity_times_mean_free_path_1e-16_ohm_m2": 18.7, "lowest_plasma_frequency_eV": 2.9, "highest_plasma_frequency_eV": 3.42, "resistivity_times_mean_free_path_along_best_axis_1e-16_ohm_m2": 16.8, "resistivity_times_mean_free_path_along_worst_axis_1e-16_ohm_m2": 23.9, "spin_polarisation_of_current_percent": 30}, "structure": {"cell": {"a": 4.032, "c": 4.282}, "sites": [["La", "1a", 0, 0, 0], ["Cu", "1d", "1/3", "2/3", 0.5], ["P", "1f", "2/3", "1/3", 0.5]], "relaxed_in": "r²SCAN", "starting_structure": "a calculated one from the Alexandria database"}, "ground_state": {"method": "r²SCAN", "program": "dft", "energy_above_hull_meV_per_atom": 101, "magnetic_order": "ferromagnetic", "kind_of_order_is_decided_in_this_method": false}, "notes_on_the_results": {"notes": ["The plasma frequency is 3.42 eV in the ab plane and 2.90 along c, with a root mean square of 3.25.", "The resistivity times λ is 16.8 × 10⁻¹⁶ Ω m² in the ab plane and 23.9 along c, with a harmonic mean of 18.7.", "The mean plasma frequency is 2.63 eV for the majority spin and 1.92 eV for the minority spin, which add in squares. In these sums the two spins have 0.18 and 0.52 states per eV and atom, with root-mean-square velocities of 5.38 and 2.33 × 10⁵ m/s. With one relaxation time, the current's spin polarisation is 30%, in favour of the majority spin.", "The remaining notes are on the crystal's structure and ground state.", "Another structure of this formula, one from Alexandria in space group P6_3/mmc, lies 15 meV per atom below the crystal.", "The magnetic order is undecided, since a rougher run with opposed spins, which are slight within the atomic spheres, ended near or below parallel spins and wasn't followed up. DFT often gives a metal weak moments that the real one lacks, so this one's may not be real."]}, "run_times": {"this_property": ["r²SCAN single point with band energies, 2 runs (3 atoms, 4,624 k-points, spin-polarised): 62 s (bands at 114 k-points) and 64 s (bands at 240 k-points) on 4 vCPUs (Intel Xeon).", "r²SCAN single point with band energies (3 atoms, 4,624 k-points, bands at 320 k-points, spin-polarised): 15 s on 16 vCPUs (Intel Xeon).", "BoltzTraP2, band interpolation and Boltzmann transport, 2 runs (3 atoms, 7 bands): 5 s (114 irreducible k-points) and 6 s (240 irreducible k-points) on 4 vCPUs (AMD EPYC).", "Together these used 13 vCPU-minutes."]}}